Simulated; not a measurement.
{"formula": "Ti3Co2Au", "space_group": "P4/mmm", "property": "magnetic moments under pressure", "method": {"name": "r²SCAN, from cells of slightly less and more volume with the shape and atoms relaxed, at 0 K", "program": "dft", "known_error": "In our tests of r²SCAN on three strongly magnetic metals, the net moment's fall with pressure was within 12% of the measured one in two of them, but three times too small in YFe₂, and in 29 crystals whose d ln m/d ln V was 1 or more, another meta-GGA found no magnetic order in half, and typically differed by a factor of two in the rest."}, "notes": ["The values leave out spin–orbit coupling.", "The remaining notes are on the crystal's structure and ground state.", "r²SCAN puts the magnetic metals Cr, Fe and Co too low in energy beside many of their compounds, so one that has been made can seem unstable, most of all where that element is among its competing phases.", "r²SCAN can give a metal moments that are too large, or that the real one lacks, and can choose the wrong order."], "caution": "The crystal's structure or ground state is in some doubt; see the notes after the results.", "structure": {"cell": {"a": 2.949, "c": 10.018}, "sites": [["Ti", "1a", 0, 0, 0], ["Ti", "2g", 0, 0, 0.3036], ["Co", "2h", 0.5, 0.5, 0.1479], ["Au", "1d", 0.5, 0.5, 0.5]], "relaxed_in": "r²SCAN", "starting_structure": "a calculated one from the Alexandria database"}, "values": {"log_moment_slope_with_log_volume": 1.67, "hydrostatic_bulk_modulus_GPa": 153}, "ground_state": {"method": "r²SCAN", "program": "dft", "energy_above_hull_meV_per_atom": 57, "magnetic_order": "ferromagnetic", "kind_of_order_is_decided_in_this_method": false}, "notes_on_the_results": {"notes": ["With 2% less and more volume (steps of 0.02 in ln V), and the shape and atoms relaxed, in the same magnetic order, the pressure changes by +3.20 and −2.93 GPa, which is a bulk modulus of 153 GPa. Each 1% of volume changes a by 0.40% and c by 0.20%.", "The integral of the spin density's size, which is 0.71 μB per atom, changes by −3.38% when squeezed and by +3.30% when stretched, so d ln m/d ln V is 1.67. The net moment changes by −0.050 and +0.046 μB per formula unit.", "The remaining notes are on the crystal's structure and ground state.", "The magnetic order is undecided, since the lowest states are too close to rank with confidence."]}, "run_times": {"this_property": ["r²SCAN relaxation in a fixed cell, 5 runs (6 atoms, 972 k-points, spin-polarised): from 13 s (2 steps) to 28 s (3 steps) on 16 vCPUs (Intel Xeon), summing to 1.7 min."]}}